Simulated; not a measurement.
{"material": "amorphous SiO₂/largely crystalline HfO₂ with an oxide layer of 75% Pm and 25% Ce", "family": "dipole layers between amorphous silica and largely crystalline hafnia", "design": {"dopant": "Ce", "codopant": "Pm", "share": 75}, "added_cations_1e14_per_cm2": {"Ce": 1.81, "Pm": 5.44}, "method": "Learned potentials made this structure. NEP89 quenched the two films, and PET-MAD relaxed them, and then, with every mass set to 25 u, melted the middle of the stack at 5000 K, held it at 3200 K for 4.5 ps, cooled it to 1400 K in 9 ps and then to 100 K, and relaxed it. r²SCAN in our DFT code at 500 eV (PAW, Γ point, dipole correction) then relaxed it for up to 12 steps, towards 0.12 eV/Å. Atoms tagged 0 stayed where the potentials put them, and those tagged 2 moved as one body. The undoped stacks' and crystalline oxides' values were calculated beforehand in our DFT code, with the same PAW files. A threshold shift is the vacuum step of a blank, which is the same stack with a layer of HfO₂, less this stack's. The learned potential is poor for open 4f shells, so it melted La in place of Pm, and only the DFT relaxation tells the two apart. There Pm is trivalent, with its 4f electrons held in the core, so their levels are left out of the gap.", "check_against_measurements": "This method missed its check: for six elements, differences between mean shifts were 0.32 V off, where 0.25 was allowed and predicting no change gives 0.44. That supports a large change's direction, and not its size. The other quantities are unchecked. No measured shift was compared for Ce. No measured shift was compared for Pm.", "limits": "There is no silicon channel, gate metal or fixed charge, and the layer was put at the interface by hand. The potentials have no explicit long-range electrostatics. PET-MAD's energies favour large dipoles more than r²SCAN's do, so it probably exaggerates differences between layers. The slab's free faces can set its gap. The melt's height is fixed by an assumed volume for each oxide, which the added thickness mostly repeats.", "note": "This is one small glass. Its step scatters from glass to glass by 0.6 to 1.2 V, depending on the layer, so only the mean of many is a prediction. A state's shares are as our DFT code divides it among the atoms, and another division would give other shares.", "caution": "Some of these results are doubtful; see the notes after them.", "zero_of_the_shifts": "The blank only adds HfO₂ to HfO₂, which should shift nothing, yet its vacuum step lies 0.26 ± 0.05 V from that of the stack with no layer, for an unknown cause. So the zero of these shifts is unsure by about that much, and those from the blank were mostly more negative than the measured ones.", "threshold_shift_of_all_cells_V": {"mean": -0.546, "standard_error": 0.064, "cells": 127, "mean_from_the_stack_with_no_layer": -0.279}, "r2SCAN": {"vacuum_step_hafnia_less_silica_eV": -1.266, "slab_gap_eV": 1.754, "highest_filled_state_shares": {"O": 0.95, "Si": 0.0, "Hf": 0.05, "Pm": 0.0, "Ce": 0.0}, "lowest_empty_state_shares": {"O": 0.04, "Si": 0.0, "Hf": 0.0, "Pm": 0.0, "Ce": 0.95}, "threshold_shift_V": -0.559, "largest_force_left_eV_per_angstrom": 0.12, "dopants": {"Ce": {"effective_coordination_number": 6.21, "oxygen_bond_angstrom": 2.287, "share_of_its_oxygens_on_Si": 0.0, "share_of_its_oxygens_on_Hf": 0.92}, "Pm": {"effective_coordination_number": 5.53, "oxygen_bond_angstrom": 2.398, "share_of_its_oxygens_on_Si": 0.34, "share_of_its_oxygens_on_Hf": 0.66}}, "Si_O_Si_bridges": 43, "oxygens_on_one_Si": 10, "O_O_bonds": 0}, "structure_from_the_learned_potentials": {"cell_angstrom": [10.5, 10.5, 30.0], "elements": "O Si O O O O O O Si Si O O O Si O O O Si O O Si O O O Si Si O Si Si Si Si O O O O O O Si Si O Si O Si O O O O O Si Si O O O Si O O O Si O O Si O Si O O Si Si O O O O O Hf O O O Hf O O O O O O O O O Hf O Hf O O O O O O O Hf O O O O O Hf O Hf O O O Hf O Hf Hf Hf O O O Hf O Hf Hf O O O Hf Hf O Hf O Hf O O Hf O O O Hf O Hf Hf Hf O Hf O O Pm Ce Pm O O O Ce O Pm O O O O Pm O Pm O O Pm O O", "tags": "110000110001111101010001101100011000100010010101110001001001010101101000212111222211222212122122111221111212222212121111211221222122111112122111111111111111111111111", "positions_angstrom": [[2.614, 5.91, 13.528], [0.724, 1.243, 9.584], [7.84, 9.416, 5.964], [8.157, 5.403, 7.753], [1.144, 0.239, 6.21], [3.814, 4.537, 5.951], [7.258, 9.231, 10.5], [4.612, 9.22, 10.296], [5.002, 1.686, 6.486], [2.759, 5.348, 6.914], [5.724, 2.92, 5.74], [9.893, 10.283, 14.166], [5.14, 7.512, 12.17], [8.51, 9.455, 14.014], [4.868, 5.319, 15.811], [7.619, 6.784, 11.005], [7.448, 3.324, 9.261], [10.448, 3.984, 11.193], [1.737, 1.59, 8.332], [3.139, 9.468, 12.376], [8.158, 5.497, 6.125], [0.932, 2.723, 6.012], [3.029, 6.828, 6.332], [9.421, 4.759, 10.177], [1.648, 6.313, 12.229], [9.995, 9.21, 9.016], [9.746, 8.48, 10.437], [2.592, 0.417, 11.806], [6.322, 9.556, 6.53], [4.019, 7.942, 6.948], [8.679, 4.283, 8.803], [5.341, 5.773, 10.296], [1.308, 4.881, 11.441], [1.177, 5.092, 6.812], [6.14, 9.698, 8.148], [0.122, 8.522, 5.967], [1.987, 1.115, 13.125], [4.744, 5.787, 8.81], [5.435, 4.437, 6.194], [9.903, 0.354, 9.065], [6.143, 6.303, 11.623], [5.652, 0.36, 5.869], [0.051, 3.935, 6.59], [5.226, 3.198, 10.39], [9.838, 3.474, 7.985], [6.357, 0.93, 10.104], [8.956, 8.503, 8.003], [1.493, 0.242, 10.626], [3.892, 8.313, 11.479], [6.151, 2.362, 9.384], [4.578, 7.365, 8.384], [5.369, 8.294, 6.116], [9.338, 4.465, 5.636], [8.306, 8.233, 11.132], [8.583, 6.984, 5.725], [2.973, 9.179, 6.857], [0.336, 2.553, 10.481], [1.333, 9.26, 6.814], [5.412, 1.902, 8.031], [5.766, 2.024, 12.821], [9.041, 8.372, 6.382], [8.484, 8.42, 12.733], [1.845, 1.586, 6.713], [0.26, 6.782, 12.886], [5.596, 4.886, 7.757], [4.66, 2.569, 11.765], [6.012, 9.889, 9.746], [3.397, 1.702, 6.303], [2.644, 7.246, 11.271], [3.217, 5.222, 8.496], [0.969, 8.95, 8.371], [6.674, 5.241, 5.496], [6.509, 7.776, 24.078], [4.25, 2.452, 15.382], [10.465, 6.038, 24.451], [4.339, 10.217, 15.07], [7.508, 7.977, 16.998], [0.707, 2.345, 19.59], [2.407, 9.534, 24.498], [5.212, 9.526, 24.448], [2.726, 4.279, 22.674], [0.006, 4.29, 22.488], [6.319, 8.509, 20.044], [9.401, 4.415, 18.539], [2.408, 6.028, 24.492], [7.981, 0.78, 22.687], [6.507, 0.777, 24.074], [7.653, 9.53, 24.504], [3.258, 4.328, 20.004], [0.012, 0.781, 22.491], [0.691, 1.966, 15.351], [10.457, 2.541, 24.442], [2.731, 0.779, 22.683], [6.732, 9.911, 17.034], [5.262, 7.771, 22.489], [7.984, 7.784, 22.693], [5.724, 10.402, 20.488], [3.735, 3.63, 12.48], [0.942, 10.161, 19.858], [5.255, 4.276, 22.482], [2.401, 2.533, 24.493], [3.848, 6.162, 20.793], [9.624, 0.82, 19.97], [7.399, 0.781, 19.799], [4.409, 3.728, 16.899], [0.014, 7.795, 22.498], [6.35, 3.26, 17.701], [7.978, 4.285, 22.681], [3.846, 6.028, 22.965], [7.648, 2.53, 24.493], [9.096, 6.034, 22.977], [1.258, 4.282, 24.071], [3.219, 6.25, 15.371], [5.261, 0.772, 22.486], [3.798, 1.284, 11.226], [5.21, 6.022, 24.443], [5.095, 6.9, 19.194], [2.301, 4.648, 16.104], [5.655, 1.118, 14.562], [8.246, 7.713, 20.119], [5.206, 2.529, 24.44], [9.104, 2.575, 20.889], [9.233, 6.064, 20.824], [1.264, 7.784, 24.081], [1.258, 0.783, 24.076], [7.335, 0.033, 13.857], [3.847, 9.529, 22.97], [7.653, 6.027, 24.502], [9.091, 2.534, 22.968], [3.661, 2.544, 20.821], [10.463, 9.542, 24.462], [3.842, 2.53, 22.963], [7.136, 6.31, 18.799], [7.774, 6.154, 16.105], [3.759, 9.711, 20.845], [10.174, 4.236, 20.375], [8.932, 8.22, 18.369], [6.504, 4.278, 24.07], [7.135, 1.214, 17.781], [9.1, 9.534, 22.982], [2.732, 7.782, 22.686], [7.827, 4.66, 17.373], [9.032, 9.45, 20.841], [4.99, 0.594, 18.779], [2.136, 3.39, 13.872], [2.597, 1.007, 19.478], [8.677, 6.017, 13.827], [2.726, 8.087, 15.865], [9.058, 3.867, 15.93], [9.838, 3.741, 12.697], [4.228, 9.412, 17.073], [9.142, 1.296, 18.014], [0.586, 3.158, 17.275], [4.48, 5.094, 18.571], [3.454, 8.004, 18.771], [2.98, 3.063, 18.272], [8.394, 8.374, 15.206], [1.843, 8.012, 20.374], [5.498, 7.617, 17.268], [9.016, 2.062, 14.358], [1.432, 5.088, 19.881], [7.104, 1.789, 15.756], [1.644, 10.25, 15.008], [2.459, 0.205, 17.359], [6.656, 5.449, 12.872]]}, "structure_after_r2SCAN": {"cell_angstrom": [10.5, 10.5, 30.0], "elements": "O Si O O O O O O Si Si O O O Si O O O Si O O Si O O O Si Si O Si Si Si Si O O O O O O Si Si O Si O Si O O O O O Si Si O O O Si O O O Si O O Si O Si O O Si Si O O O O O Hf O O O Hf O O O O O O O O O Hf O Hf O O O O O O O Hf O O O O O Hf O Hf O O O Hf O Hf Hf Hf O O O Hf O Hf Hf O O O Hf Hf O Hf O Hf O O Hf O O O Hf O Hf Hf Hf O Hf O O Pm Ce Pm O O O Ce O Pm O O O O Pm O Pm O O Pm O O", "tags": "110000110001111101010001101100011000100010010101110001001001010101101000212111222211222212122122111221111212222212121111211221222122111112122111111111111111111111111", "positions_angstrom": [[2.505, 6.035, 13.377], [0.704, 1.266, 9.573], [7.84, 9.416, 5.964], [8.157, 5.403, 7.753], [1.144, 0.239, 6.21], [3.814, 4.537, 5.951], [7.222, 9.229, 10.495], [4.579, 9.285, 10.256], [5.002, 1.686, 6.486], [2.759, 5.348, 6.914], [5.724, 2.92, 5.74], [9.896, 10.612, 13.847], [5.059, 7.561, 12.132], [8.523, 9.753, 13.893], [4.572, 5.636, 15.649], [7.627, 6.822, 11.154], [7.448, 3.324, 9.261], [10.439, 4.037, 11.123], [1.737, 1.59, 8.332], [3.096, 9.545, 12.331], [8.158, 5.497, 6.125], [0.932, 2.723, 6.012], [3.029, 6.828, 6.332], [9.391, 4.822, 10.152], [1.558, 6.397, 12.067], [9.995, 9.21, 9.016], [9.722, 8.511, 10.447], [2.581, 0.513, 11.796], [6.322, 9.556, 6.53], [4.019, 7.942, 6.948], [8.679, 4.283, 8.803], [5.378, 5.815, 10.279], [1.291, 4.936, 11.312], [1.177, 5.092, 6.812], [6.14, 9.698, 8.148], [0.122, 8.522, 5.967], [2.009, 1.305, 13.084], [4.744, 5.787, 8.81], [5.435, 4.437, 6.194], [9.903, 0.354, 9.065], [6.088, 6.342, 11.65], [5.652, 0.36, 5.869], [0.051, 3.935, 6.59], [5.15, 3.269, 10.255], [9.838, 3.474, 7.985], [6.355, 0.962, 10.111], [8.956, 8.503, 8.003], [1.462, 0.302, 10.643], [3.831, 8.388, 11.421], [6.141, 2.382, 9.37], [4.578, 7.365, 8.384], [5.369, 8.294, 6.116], [9.338, 4.465, 5.636], [8.294, 8.291, 11.175], [8.583, 6.984, 5.725], [2.973, 9.179, 6.857], [0.291, 2.597, 10.433], [1.333, 9.26, 6.814], [5.412, 1.902, 8.031], [5.716, 2.259, 12.695], [9.041, 8.372, 6.382], [8.434, 8.555, 12.774], [1.845, 1.586, 6.713], [0.136, 6.812, 12.683], [5.596, 4.886, 7.757], [4.563, 2.718, 11.65], [6.0, 9.923, 9.739], [3.397, 1.702, 6.303], [2.566, 7.353, 11.148], [3.217, 5.222, 8.496], [0.969, 8.95, 8.371], [6.674, 5.241, 5.496], [6.286, 8.162, 23.772], [4.153, 2.735, 15.215], [10.243, 6.423, 24.145], [4.177, 10.538, 14.868], [7.342, 8.37, 16.758], [0.494, 2.685, 19.27], [2.184, 9.92, 24.193], [4.989, 9.911, 24.142], [2.503, 4.664, 22.369], [-0.216, 4.675, 22.182], [6.079, 8.887, 19.723], [9.217, 4.775, 18.176], [2.185, 6.414, 24.186], [7.759, 1.165, 22.381], [6.285, 1.163, 23.769], [7.431, 9.916, 24.198], [3.02, 4.705, 19.752], [-0.21, 1.166, 22.185], [0.547, 2.272, 15.21], [10.235, 2.927, 24.136], [2.509, 1.164, 22.377], [6.464, 10.305, 16.741], [5.04, 8.156, 22.184], [7.762, 8.169, 22.388], [5.512, 10.791, 20.193], [3.617, 3.78, 12.311], [0.741, 10.474, 19.59], [5.032, 4.661, 22.176], [2.179, 2.919, 24.187], [3.595, 6.567, 20.504], [9.423, 1.179, 19.691], [7.2, 1.13, 19.526], [4.266, 4.022, 16.719], [-0.208, 8.18, 22.193], [6.209, 3.636, 17.417], [7.756, 4.67, 22.376], [3.623, 6.414, 22.659], [7.426, 2.916, 24.187], [8.874, 6.419, 22.672], [1.035, 4.668, 23.765], [2.921, 6.561, 15.207], [5.038, 1.158, 22.181], [3.782, 1.357, 11.178], [4.988, 6.407, 24.137], [4.914, 7.233, 18.885], [1.948, 4.96, 15.865], [5.609, 1.364, 14.405], [8.015, 8.103, 19.859], [4.984, 2.914, 24.134], [8.895, 2.958, 20.578], [8.98, 6.422, 20.522], [1.041, 8.169, 23.775], [1.036, 1.168, 23.77], [7.33, 0.321, 13.706], [3.625, 9.915, 22.664], [7.431, 6.412, 24.196], [8.869, 2.92, 22.662], [3.428, 2.911, 20.534], [10.241, 9.927, 24.156], [3.62, 2.915, 22.658], [6.957, 6.686, 18.479], [7.616, 6.591, 15.769], [3.521, 10.069, 20.533], [9.921, 4.641, 20.059], [8.721, 8.643, 18.149], [6.281, 4.664, 23.764], [6.962, 1.59, 17.519], [8.878, 9.92, 22.676], [2.51, 8.167, 22.38], [7.668, 5.048, 16.986], [8.797, 9.836, 20.567], [4.771, 0.992, 18.514], [2.123, 3.561, 13.808], [2.357, 1.37, 19.196], [8.628, 6.004, 13.649], [2.461, 8.444, 15.594], [8.907, 4.313, 15.509], [9.817, 3.842, 12.631], [4.053, 9.743, 16.831], [8.954, 1.65, 17.736], [0.42, 3.561, 17.037], [4.338, 5.386, 18.384], [3.241, 8.313, 18.46], [2.73, 3.439, 18.007], [8.512, 8.957, 15.275], [1.754, 8.414, 20.122], [5.298, 7.951, 16.974], [8.97, 2.286, 14.198], [1.194, 5.457, 19.582], [7.054, 2.167, 15.524], [1.468, 10.576, 14.918], [2.26, 0.561, 17.12], [6.561, 5.447, 12.881]]}, "notes_on_the_results": {"known_limit": "Where our DFT code holds a lanthanide's 4f shell in the core, it uses pslibrary's PAW files with an added f projector. That projector was set by agreement with VASP, so a repeat in VASP isn't wholly independent. "}, "run_times": ["melt and quench of 2 cells with the learned potential PET-MAD, 64 runs (165 atoms): 2,588 to 6,067 s each on 4 vCPUs (AMD EPYC, Intel Xeon).", "r²SCAN relaxation in our DFT code, 128 runs (165 atoms): 529 to 2,604 s each on 16 vCPUs (AMD EPYC, Intel Xeon).", "HSE06 single point in our DFT code, 4 runs (165 atoms): 817 to 1,322 s each on 16 vCPUs (AMD EPYC, Intel Xeon)."]}